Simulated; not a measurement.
{"formula": "AgMgIrF6", "space_group": "P-31c", "property": "Mössbauer parameters", "of": {"nucleus": "193Ir"}, "method": {"name": "r²SCAN", "program": "dft", "known_error": "These runs use's own PAW data, which differ from the ground state's."}, "notes": ["Spin–orbit coupling is left out, which can move the gradients at and beside Ir. In our tests it moved some heavy elements' by next to nothing, and Bi's in Bi₂Se₃ by over half.", "The remaining notes are on the crystal's structure and ground state.", "r²SCAN puts Cu's and Ag's filled d levels too high, so such a compound's gap is typically 1 to 2 eV too narrow, and can close.", "With spin–orbit coupling a gap in r²SCAN is usually too narrow, so it needn't be nearer the real one than the gap without."], "values": {"sites": {"Ir": {"isomer_shift_mm_per_s": -3.1, "quadrupole_splitting_mm_per_s": -0.56, "Vzz_1e21_V_per_m2": -3.6, "asymmetry": 0, "Vzz_axis": "along c"}}}, "structure": {"cell": {"a": 5.311, "c": 10.401}, "sites": [["Ag", "2b", 0, 0, 0], ["Mg", "2c", "1/3", "2/3", 0.25], ["Ir", "2d", "2/3", "1/3", 0.25], ["F", "12i", 0.0028, 0.3584, 0.1488]], "relaxed_in": "r²SCAN", "starting_structure": "a calculated one from the Alexandria database"}, "ground_state": {"method": "r²SCAN", "program": "dft", "energy_above_hull_meV_per_atom": 59, "magnetic_order": "none"}, "notes_on_the_results": {"notes": ["The parameters are for atoms at rest. Velocities are for the γ ray of 73 keV. The splitting has the sign of eQVzz, for the ground level's tabulated quadrupole moment Q of +751 mb (Stone, IAEA, INDC(NDS)-0833, 2021).", "By Löwdin's projections in the DFT code, Ir's d orbitals hold 7.16 electrons, and dxy + dx²−y² − (dxz + dyz)/2 − dz² is −0.18, with z along the axis of Vzz. These counts move charge from anions to cations, so they compare only between sites with like neighbours, and to about 0.03 electron. A positive imbalance makes Vzz more positive, but uneven p orbitals, which aren't counted, often outweigh it.", "The isomer shift is against Ir metal, from the density at the nucleus by a straight line that is fitted to the measured shifts of 7 sites. So few sites make the known error itself unsure, and five of them are complex ions, which we calculated in salts of our own choice."]}, "run_times": {"this_property": ["r²SCAN single point with electric field gradients (18 atoms, 196 k-points): 34 s on 4 vCPUs (Intel Xeon).", "r²SCAN single point (18 atoms, 196 k-points): 20 s on 4 vCPUs (AMD EPYC).", "Together these used 3.6 vCPU-minutes."]}}